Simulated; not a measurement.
{"formula": "Tl3PrNd2Se6", "space_group": "C2/m", "property": "band gap", "method": {"name": "HSE06, without phonons or spin–orbit coupling, but for the values that name the coupling", "program": "our DFT code", "known_error": "In our tests on six semiconductors with 4f electrons in the core, HSE06's gap was narrower than the measured one, mostly an edge of absorption, by 0.35 eV on average and by up to 0.6."}, "notes": ["Real 4f levels can lie within the gap, and absorb light below it.", "Coordinates of k are in the reciprocal axes of the conventional cell.", "The remaining notes are on the crystal's structure and ground state.", "Pr and Nd are calculated as trivalent, with their 4f electrons held in the core, so those moments and levels are left out. Their PAW files are pslibrary's, regenerated with an added f projector that was set by agreement with VASP.", "The ground state's values with spin–orbit coupling are our DFT code's without it, plus the changes that VASP finds in r²SCAN, since our DFT code can't add it with our PAW files that hold 4f electrons in the core."], "values": {"band_gap_eV": 1.65, "gap_type": "indirect", "valence_top_at": "zone-boundary point k = (0, 0, 0.5)", "conduction_bottom_at": "zone-boundary point k = (0.5, 0.5, −0.5)", "least_direct_gap_eV": 2.41, "least_direct_gap_at": "zone-boundary point k = (0, 0, 0.5)", "band_gap_with_spin_orbit_eV": 1.62, "least_direct_gap_with_spin_orbit_eV": 2.24}, "structure": {"cell": {"a": 7.429, "b": 12.868, "c": 8.054, "beta": 107.9}, "sites": [["Tl", "2a", 0, 0, 0], ["Tl", "4g", 0, 0.3337, 0], ["Pr", "2d", 0, 0.5, 0.5], ["Nd", "4h", 0, 0.1667, 0.5], ["Se", "4i", 0.2359, 0, 0.7139], ["Se", "8j", 0.2392, 0.3323, 0.7144]], "relaxed_in": "r²SCAN+rVV10", "starting_structure": "a calculated one from the Alexandria database"}, "ground_state": {"method": "r²SCAN+rVV10", "program": "our DFT code", "energy_above_hull_meV_per_atom": 0, "band_gap_eV": 1.33, "band_gap_with_spin_orbit_eV": 1.3, "magnetic_order_without_4f_moments": "none"}, "notes_on_the_results": {"notes": ["The gap with spin–orbit coupling is HSE06's, less the 0.03 eV that the coupling takes from the gap in VASP's r²SCAN on this structure. That is only an estimate. The least direct gap with it is estimated in the same way. The coupling can't be added in our DFT code, since our PAW files with 4f electrons in the core are only scalar-relativistic."]}, "run_times": {"this_property": ["Our DFT code, HSE06 single point with band energies (12 atoms, 45 k-points, bands at 9 k-points): 9.5 min on 16 vCPUs (Intel Xeon)."]}}